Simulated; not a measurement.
{"formula": "ZnNi7Fe16O32", "space_group": "P1", "property": "electric field gradients and quadrupole couplings", "method": {"name": "r²SCAN+U (U = 2.4 eV on Ni and 2.5 eV on Fe)", "program": "our DFT code", "known_error": "In our tests on 74 crystals, none a known magnet or with a U, 83 quadrupole couplings lay typically 10% from the measured ones, but small ones can be far off, and in four salts with nearly degenerate d orbitals Fe's Mössbauer splittings were mostly 1.6 to 3 times too large."}, "notes": ["The gradients are for atoms at rest. Vzz is the tensor's principal value of largest size. A coupling is the size of eQVzz/h, for the isotope's tabulated quadrupole moment Q (Stone, IAEA, INDC(NDS)-0833, 2021). A site's number counts its element's sites in the structure's order.", "The gradients are those of the magnetic state, whose order, uneven filling of the orbitals or slight distortion can give a site a gradient or an asymmetry that the structure's symmetry forbids. Where it makes a site's atoms differ, the largest is given. An NQR line leaves out the hyperfine field of that order, which would split it.", "The remaining notes are on the crystal's structure and ground state.", "In our tests on oxides, the gap in r²SCAN with a U missed measured ones by 0.5 eV on average, and was about as often too wide as too narrow.", "r²SCAN+U can choose the wrong magnetic order, or give one to a crystal that really has none."], "caution": "Some of these results are doubtful; see the notes after them.", "structure": {"cell": {"a": 8.351, "b": 8.379, "c": 8.378, "alpha": 90.31, "beta": 90.03, "gamma": 90.04}, "sites": [["Zn", "1a", 0.0003, 0.0001, 0.0003], ["Ni", "1a", 0.1209, 0.6266, 0.1239], ["Ni", "1a", 0.122, 0.1251, 0.6216], ["Ni", "1a", 0.1215, 0.8752, 0.3725], ["Ni", "1a", 0.6211, 0.1251, 0.1232], ["Ni", "1a", 0.6215, 0.3757, 0.3728], ["Ni", "1a", 0.6217, 0.6263, 0.6222], ["Ni", "1a", 0.6213, 0.8758, 0.8728], ["Fe", "1a", 0.1207, 0.3738, 0.8726], ["Fe", "1a", 0.2423, 0.2486, 0.2469], ["Fe", "1a", 0.2422, 0.751, 0.7467], ["Fe", "1a", 0.3687, 0.8756, 0.1234], ["Fe", "1a", 0.3729, 0.122, 0.8716], ["Fe", "1a", 0.3718, 0.6266, 0.3725], ["Fe", "1a", 0.3754, 0.3748, 0.6193], ["Fe", "1a", 0.4995, 0.5015, 0.9982], ["Fe", "1a", 0.501, 0.0004, 0.4975], ["Fe", "1a", 0.7424, 0.7519, 0.2471], ["Fe", "1a", 0.7439, 0.2491, 0.7477], ["Fe", "1a", 0.867, 0.3749, 0.126], ["Fe", "1a", 0.8679, 0.6313, 0.8745], ["Fe", "1a", 0.8711, 0.1241, 0.3704], ["Fe", "1a", 0.8713, 0.8766, 0.6241], ["Fe", "1a", 0.9992, 0.5023, 0.498], ["O", "1a", 0.1129, 0.3792, 0.1136], ["O", "1a", 0.1124, 0.88, 0.6184], ["O", "1a", 0.1123, 0.1221, 0.3774], ["O", "1a", 0.113, 0.6161, 0.8756], ["O", "1a", 0.1306, 0.3737, 0.6307], ["O", "1a", 0.1315, 0.6281, 0.3695], ["O", "1a", 0.1345, 0.1391, 0.8644], ["O", "1a", 0.1352, 0.8657, 0.1321], ["O", "1a", 0.3654, 0.3706, 0.8653], ["O", "1a", 0.3696, 0.6312, 0.1306], ["O", "1a", 0.3706, 0.1339, 0.6289], ["O", "1a", 0.3706, 0.8676, 0.367], ["O", "1a", 0.3725, 0.382, 0.3795], ["O", "1a", 0.3727, 0.8823, 0.8789], ["O", "1a", 0.3733, 0.1186, 0.1145], ["O", "1a", 0.3734, 0.6176, 0.6155], ["O", "1a", 0.6108, 0.8797, 0.1181], ["O", "1a", 0.6115, 0.1228, 0.8766], ["O", "1a", 0.612, 0.6208, 0.3769], ["O", "1a", 0.6129, 0.3799, 0.6195], ["O", "1a", 0.6289, 0.3723, 0.1267], ["O", "1a", 0.6295, 0.6283, 0.8678], ["O", "1a", 0.6301, 0.1312, 0.3693], ["O", "1a", 0.6302, 0.871, 0.6268], ["O", "1a", 0.8646, 0.1385, 0.134], ["O", "1a", 0.8654, 0.8654, 0.8618], ["O", "1a", 0.869, 0.6324, 0.6302], ["O", "1a", 0.8697, 0.37, 0.3667], ["O", "1a", 0.8727, 0.6178, 0.1155], ["O", "1a", 0.873, 0.8827, 0.3805], ["O", "1a", 0.8741, 0.1191, 0.615], ["O", "1a", 0.8779, 0.3826, 0.879]], "relaxed_in": "r²SCAN+U (U = 2.4 eV on Ni and 2.5 eV on Fe)", "starting_structure": "a calculated one from the Open Quantum Materials Database"}, "values": {"sites": {"Zn": {"Vzz_1e21_V_per_m2": -1.56, "asymmetry": 0.61, "Vzz_axis": "towards a neighbouring O", "isotope": "67Zn", "quadrupole_coupling_size_MHz": 4.61, "highest_NQR_line_MHz": 1.3}, "Ni1": {"Vzz_1e21_V_per_m2": -2.56, "asymmetry": 0.53, "isotope": "61Ni", "quadrupole_coupling_size_MHz": 10.0, "highest_NQR_line_MHz": 5.25}, "Ni2": {"Vzz_1e21_V_per_m2": -2.12, "asymmetry": 0.66, "isotope": "61Ni", "quadrupole_coupling_size_MHz": 8.31, "highest_NQR_line_MHz": 4.45}, "Ni3": {"Vzz_1e21_V_per_m2": -2.71, "asymmetry": 0.57, "isotope": "61Ni", "quadrupole_coupling_size_MHz": 10.6, "highest_NQR_line_MHz": 5.6}, "Ni4": {"Vzz_1e21_V_per_m2": -1.07, "asymmetry": 0.53, "isotope": "61Ni", "quadrupole_coupling_size_MHz": 4.18, "highest_NQR_line_MHz": 2.18}, "Ni5": {"Vzz_1e21_V_per_m2": 1.75, "asymmetry": 0.69, "isotope": "61Ni", "quadrupole_coupling_size_MHz": 6.86, "highest_NQR_line_MHz": 3.69}, "Ni6": {"Vzz_1e21_V_per_m2": 1.36, "asymmetry": 0.19, "isotope": "61Ni", "quadrupole_coupling_size_MHz": 5.33, "highest_NQR_line_MHz": 2.68}, "Ni7": {"Vzz_1e21_V_per_m2": 1.22, "asymmetry": 0.69, "isotope": "61Ni", "quadrupole_coupling_size_MHz": 4.8, "highest_NQR_line_MHz": 2.58}, "Fe1": {"Vzz_1e21_V_per_m2": -2.54, "asymmetry": 0.57}, "Fe2": {"Vzz_1e21_V_per_m2": -1.85, "asymmetry": 0.3}, "Fe3": {"Vzz_1e21_V_per_m2": -1.67, "asymmetry": 0.63}, "Fe4": {"Vzz_1e21_V_per_m2": -4.59, "asymmetry": 0.1}, "Fe5": {"Vzz_1e21_V_per_m2": -3.3, "asymmetry": 0.26}, "Fe6": {"Vzz_1e21_V_per_m2": -2.04, "asymmetry": 0.09}, "Fe7": {"Vzz_1e21_V_per_m2": -1.42, "asymmetry": 0.49}, "Fe8": {"Vzz_1e21_V_per_m2": 2.0, "asymmetry": 0.61}, "Fe9": {"Vzz_1e21_V_per_m2": -1.55, "asymmetry": 0.68}, "Fe10": {"Vzz_1e21_V_per_m2": -1.28, "asymmetry": 0.58}, "Fe11": {"Vzz_1e21_V_per_m2": 1.83, "asymmetry": 0.6}, "Fe12": {"Vzz_1e21_V_per_m2": 2.05, "asymmetry": 0.99}, "Fe13": {"Vzz_1e21_V_per_m2": 1.25, "asymmetry": 0.74}, "Fe14": {"Vzz_1e21_V_per_m2": 1.94, "asymmetry": 0.35}, "Fe15": {"Vzz_1e21_V_per_m2": 1.82, "asymmetry": 0.37}, "Fe16": {"Vzz_1e21_V_per_m2": -1.49, "asymmetry": 0.61}, "O1": {"Vzz_1e21_V_per_m2": 3.15, "asymmetry": 0.23, "isotope": "17O", "quadrupole_coupling_size_MHz": 1.95, "highest_NQR_line_MHz": 0.579}, "O2": {"Vzz_1e21_V_per_m2": 3.1, "asymmetry": 0.21, "isotope": "17O", "quadrupole_coupling_size_MHz": 1.92, "highest_NQR_line_MHz": 0.571}, "O3": {"Vzz_1e21_V_per_m2": 3.09, "asymmetry": 0.21, "isotope": "17O", "quadrupole_coupling_size_MHz": 1.91, "highest_NQR_line_MHz": 0.568}, "O4": {"Vzz_1e21_V_per_m2": 3.14, "asymmetry": 0.18, "isotope": "17O", "quadrupole_coupling_size_MHz": 1.94, "highest_NQR_line_MHz": 0.579}, "O5": {"Vzz_1e21_V_per_m2": 3.14, "asymmetry": 0.21, "isotope": "17O", "quadrupole_coupling_size_MHz": 1.94, "highest_NQR_line_MHz": 0.577}, "O6": {"Vzz_1e21_V_per_m2": 3.08, "asymmetry": 0.19, "isotope": "17O", "quadrupole_coupling_size_MHz": 1.91, "highest_NQR_line_MHz": 0.568}, "O7": {"Vzz_1e21_V_per_m2": 2.83, "asymmetry": 0.19, "isotope": "17O", "quadrupole_coupling_size_MHz": 1.75, "highest_NQR_line_MHz": 0.521}, "O8": {"Vzz_1e21_V_per_m2": 3.17, "asymmetry": 0.15, "isotope": "17O", "quadrupole_coupling_size_MHz": 1.96, "highest_NQR_line_MHz": 0.585}, "O9": {"Vzz_1e21_V_per_m2": 3.04, "asymmetry": 0.04, "isotope": "17O", "quadrupole_coupling_size_MHz": 1.88, "highest_NQR_line_MHz": 0.565}, "O10": {"Vzz_1e21_V_per_m2": 3.16, "asymmetry": 0.21, "isotope": "17O", "quadrupole_coupling_size_MHz": 1.96, "highest_NQR_line_MHz": 0.582}, "O11": {"Vzz_1e21_V_per_m2": 2.98, "asymmetry": 0.28, "isotope": "17O", "quadrupole_coupling_size_MHz": 1.85, "highest_NQR_line_MHz": 0.545}, "O12": {"Vzz_1e21_V_per_m2": 3.14, "asymmetry": 0.27, "isotope": "17O", "quadrupole_coupling_size_MHz": 1.94, "highest_NQR_line_MHz": 0.575}, "O13": {"Vzz_1e21_V_per_m2": 3.32, "asymmetry": 0.22, "isotope": "17O", "quadrupole_coupling_size_MHz": 2.06, "highest_NQR_line_MHz": 0.611}, "O14": {"Vzz_1e21_V_per_m2": 3.14, "asymmetry": 0.27, "isotope": "17O", "quadrupole_coupling_size_MHz": 1.94, "highest_NQR_line_MHz": 0.575}, "O15": {"Vzz_1e21_V_per_m2": 3.18, "asymmetry": 0.27, "isotope": "17O", "quadrupole_coupling_size_MHz": 1.97, "highest_NQR_line_MHz": 0.582}, "O16": {"Vzz_1e21_V_per_m2": 3.35, "asymmetry": 0.22, "isotope": "17O", "quadrupole_coupling_size_MHz": 2.07, "highest_NQR_line_MHz": 0.617}, "O17": {"Vzz_1e21_V_per_m2": 3.07, "asymmetry": 0.08, "isotope": "17O", "quadrupole_coupling_size_MHz": 1.9, "highest_NQR_line_MHz": 0.569}, "O18": {"Vzz_1e21_V_per_m2": 3.13, "asymmetry": 0.2, "isotope": "17O", "quadrupole_coupling_size_MHz": 1.94, "highest_NQR_line_MHz": 0.577}, "O19": {"Vzz_1e21_V_per_m2": 3.19, "asymmetry": 0.16, "isotope": "17O", "quadrupole_coupling_size_MHz": 1.97, "highest_NQR_line_MHz": 0.589}, "O20": {"Vzz_1e21_V_per_m2": 3.26, "asymmetry": 0.24, "isotope": "17O", "quadrupole_coupling_size_MHz": 2.02, "highest_NQR_line_MHz": 0.599}, "O21": {"Vzz_1e21_V_per_m2": 3.09, "asymmetry": 0.27, "isotope": "17O", "quadrupole_coupling_size_MHz": 1.91, "highest_NQR_line_MHz": 0.566}, "O22": {"Vzz_1e21_V_per_m2": 3.07, "asymmetry": 0.26, "isotope": "17O", "quadrupole_coupling_size_MHz": 1.9, "highest_NQR_line_MHz": 0.562}, "O23": {"Vzz_1e21_V_per_m2": 3.0, "asymmetry": 0.19, "isotope": "17O", "quadrupole_coupling_size_MHz": 1.86, "highest_NQR_line_MHz": 0.553}, "O24": {"Vzz_1e21_V_per_m2": 3.0, "asymmetry": 0.18, "isotope": "17O", "quadrupole_coupling_size_MHz": 1.86, "highest_NQR_line_MHz": 0.554}, "O25": {"Vzz_1e21_V_per_m2": 3.0, "asymmetry": 0.24, "isotope": "17O", "quadrupole_coupling_size_MHz": 1.86, "highest_NQR_line_MHz": 0.551}, "O26": {"Vzz_1e21_V_per_m2": 2.93, "asymmetry": 0.24, "isotope": "17O", "quadrupole_coupling_size_MHz": 1.81, "highest_NQR_line_MHz": 0.538}, "O27": {"Vzz_1e21_V_per_m2": 3.13, "asymmetry": 0.19, "isotope": "17O", "quadrupole_coupling_size_MHz": 1.94, "highest_NQR_line_MHz": 0.577}, "O28": {"Vzz_1e21_V_per_m2": 3.11, "asymmetry": 0.19, "isotope": "17O", "quadrupole_coupling_size_MHz": 1.92, "highest_NQR_line_MHz": 0.573}, "O29": {"Vzz_1e21_V_per_m2": 2.97, "asymmetry": 0.25, "isotope": "17O", "quadrupole_coupling_size_MHz": 1.84, "highest_NQR_line_MHz": 0.546}, "O30": {"Vzz_1e21_V_per_m2": 3.1, "asymmetry": 0.23, "isotope": "17O", "quadrupole_coupling_size_MHz": 1.92, "highest_NQR_line_MHz": 0.569}, "O31": {"Vzz_1e21_V_per_m2": 3.14, "asymmetry": 0.15, "isotope": "17O", "quadrupole_coupling_size_MHz": 1.94, "highest_NQR_line_MHz": 0.58}, "O32": {"Vzz_1e21_V_per_m2": 3.05, "asymmetry": 0.09, "isotope": "17O", "quadrupole_coupling_size_MHz": 1.89, "highest_NQR_line_MHz": 0.566}}}, "ground_state": {"method": "r²SCAN+U", "program": "our DFT code", "energy_above_hull_meV_per_atom": 3, "magnetic_order": "ferrimagnetic"}, "notes_on_the_results": {"notes": ["The gradient at Ni1, Ni2, Ni3, Ni4, Ni5, Ni6 and Ni7 is less sure than the known error says. In our repeats of gradients over 0.3 × 10²¹ V/m² that passed our other checks, our DFT code's and VASP's sizes differed by over a quarter at 17 of 48 sites of Ni and 12 of 44 of Ir, against 4% of all others.", "Where the asymmetry is near 1, Vzz's sign and axis say little."]}, "run_times": {"this_property": ["Our DFT code, r²SCAN+U single point with electric field gradients (56 atoms, 90 k-points, spin-polarised): 22 min on 16 vCPUs (Intel Xeon)."]}}